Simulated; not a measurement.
{"formula": "NaBNH5", "space_group": "Pbca", "property": "effective masses", "method": {"name": "r²SCAN+rVV10 without spin–orbit coupling or phonons, as the bare bands' conductivity masses, averaged over each edge's carriers at 300 K", "program": "The DFT code and BoltzTraP2 26.3.1", "known_error": "We have no test on bands as narrow as its holes', whose masses depend strongly on the functional, and whose real carriers often hop as small polarons, while in our tests the electrons' masses of 12 semiconductors were 8% off HSE06's."}, "notes": ["The layers lie in the ab plane.", "A carrier's mass is the harmonic mean over directions.", "The distance to the next band is the least at one k-point, among the states within 0.1 eV of the edge.", "Coordinates of k are in the reciprocal axes of the conventional cell.", "The remaining notes are on the crystal's structure and ground state.", "The gap in r²SCAN+rVV10 is typically 20 to 30% too narrow, by our tests."], "caution": "Some of these results are doubtful; see the notes after them.", "values": {"electron_mass_mₑ": 0.73, "electron_masses_by_direction_mₑ": {"along b": 0.66, "along c": 0.72, "along a": 0.82}, "electron_mass_within_layers_mₑ": 0.73, "electron_density_of_states_mass_mₑ": 0.72, "effective_density_of_conduction_states_at_300_K_per_cm3": 1.5e+19, "conduction_bottom_at": "Γ", "distance_to_the_next_conduction_band_eV": 0.34, "hole_mass_mₑ": 5.0, "hole_masses_by_direction_mₑ": {"along a": 2.3, "along c": 8.2, "along b": 26}, "hole_mass_within_layers_mₑ": 4.2, "hole_density_of_states_mass_mₑ": 10, "effective_density_of_valence_states_at_300_K_per_cm3": 8.3e+20, "valence_top_at": "near k = (0.39, 0.07, 0)", "distance_to_the_next_valence_band_eV": 0.0}, "structure": {"cell": {"a": 5.531, "b": 7.218, "c": 14.15}, "sites": [["Na", "8c", 0.0791, 0.0403, 0.1679], ["B", "8c", 0.053, 0.5914, 0.8577], ["N", "8c", 0.236, 0.0756, 0.9275], ["H", "8c", 0.006, 0.5648, 0.1701], ["H", "8c", 0.116, 0.6832, 0.788], ["H", "8c", 0.1345, 0.1658, 0.6106], ["H", "8c", 0.1819, 0.2013, 0.9518], ["H", "8c", 0.22, 0.5013, 0.9859]], "relaxed_in": "r²SCAN+rVV10", "starting_structure": "a measured one from the Crystallography Open Database"}, "ground_state": {"method": "r²SCAN+rVV10", "program": "dft", "energy_above_hull_meV_per_atom": 36, "magnetic_order": "none"}, "notes_on_the_results": {"notes": ["A check of the slopes at some points suggests that the interpolation makes the holes about 9% too light.", "The remaining notes are on the crystal's structure and ground state.", "Its volume ends 7% smaller than in the measured structure from which it began. The calculation leaves out thermal and zero-point expansion."]}, "run_times": {"this_property": ["r²SCAN+rVV10 single point with band energies, 7 runs (64 atoms, 16 k-points): from 9 s (bands at 1 k-point) to 40 s (bands at 320 k-points) on 16 vCPUs (AMD EPYC), summing to 2.9 min.", "BoltzTraP2, band interpolation and Boltzmann transport (64 atoms, 10 bands, 479 irreducible k-points): 10 s on 4 vCPUs (AMD EPYC).", "Together these used 48 vCPU-minutes."]}}